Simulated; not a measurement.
{"material": "Re(0001) on Si₂N₂O(010) (sinoite structure)", "family": "metal films on covalent crystals", "design": {"metal": "Re(0001)", "substrate": "Si2N2O(010)"}, "interface": "Re(0001) on Si₂N₂O(010) (sinoite structure)", "metal_structure": "hcp", "model": "A clean film on a clean face, at 0 K. It is strained to a common cell with at least six of its atoms to a layer, and never to a smaller one or a multiple of that, even where the two lattices match, so it usually meets the face at many different sites. The work of adhesion is the work to part them, or twice the metal's surface energy if that is less. The contact angle follows from it by the Young–Dupré equation.", "method": "r²SCAN+rVV10 with PAW at 450 eV, in the DFT code. The learned potential PET-MAD searched for the face's reconstruction and the film's placing, and DFT relaxed the lowest that it found, with the ceramic's lower half held and the film's outer layers rigid. There is no dipole correction. Each material's crystal and surface energy, and an insulator's band edges, were calculated once beforehand, and aren't among this design's timed runs.", "check_against_measurements": {"summary": "This method failed its check. The work of adhesion was compared with published wetting, mostly read at second hand. Nearly all is of liquid drops, whose works were divided by 0.78, the median ratio of the liquids' measured tensions to the calculated surface energies. On 27 pairs, changes were 0.65 J/m² off, where 0.45 was allowed and predicting none gives 0.61, and the values were 0.7 J/m² too high on average, perhaps because the measured faces were oxidised. Changes of metal on one crystal were 0.44 off, against 0.70, and changes of crystal 0.92, against 0.36. The angle was not scored, and the height and the barrier are unchecked. Only six of the listed crystals were compared, and no film of Sb, Bi or a compound.", "properties": {}}, "work_of_adhesion_J_per_m2": 2.47, "work_to_part_J_per_m2": 2.47, "work_to_part_before_sides_relax_J_per_m2": 4.03, "work_to_part_by_PET_MAD_J_per_m2": 2.26, "given_back_as_sides_relax_J_per_m2": {"film": 0.27, "ceramic": 1.28}, "contact_angle_degrees": 103, "metal_surface_energy_J_per_m2": 3.21, "ceramic_surface_energy_mean_of_both_faces_J_per_m2": 2.42, "first_layer_above_highest_ceramic_atom_angstrom": 1.88, "first_layer_to_nearest_ceramic_atom": {"Re–N": {"least_angstrom": 2.0, "mean_angstrom": 2.69, "film_atoms": 13, "film_atoms_near_the_least": 6, "near_means_within_angstrom": 0.35}, "Re–Si": {"least_angstrom": 2.41, "mean_angstrom": 2.93, "film_atoms": 13, "film_atoms_near_the_least": 7, "near_means_within_angstrom": 0.35}, "Re–O": {"least_angstrom": 2.47, "mean_angstrom": 3.39, "film_atoms": 13, "film_atoms_near_the_least": 1, "near_means_within_angstrom": 0.35}}, "in_the_top_angstrom_of_a_cell_of_the_bare_face": "2 N, 2 O and 2 Si", "area_angstrom2": 85.9, "film_principal_strains": [0.0317, -0.0236], "angle_as_laid_between_film_shortest_in_plane_bond_and_face_shortest_repeat_degrees": 14.7, "k_mesh": [3, 3, 1], "electron_barrier_with_HSE06_edges_eV": 4.05, "ceramic_HSE06_gap_on_its_mesh_eV": 6.68, "barrier_range_over_the_middle_atoms_eV": 0.4, "barrier_definition": "The bulk's HSE06 conduction edge, lined up on the electrostatic potential at the slab's middle atoms, less the slab's r²SCAN+rVV10 Fermi level. The range is the span of those atoms' line-ups. That span is between single sites of a thin, relaxed slab, and isn't the mean's error. In 173 test designs the innermost atoms alone moved the mean by at most about 0.25 eV.", "bulk_HSE06_and_r2SCAN_edges_seconds_on_16_CPUs": 11, "crystals": ["Si₂N₂O is indexed in Cmc21, with a = 8.867 Å, b = 5.481 Å, c = 4.845 Å, as DFT relaxed it. It started from the Crystallography Open Database's entry 2000185, which PET-MAD relaxed first."], "structure_relaxed_by_PET_MAD": {"cell_angstrom": [[0.0, -9.69, 0.0], [8.867, -4.845, 0.0], [0.0, 0.0, 26.505]], "elements": ["N", "N", "N", "N", "Si", "Si", "Si", "Si", "O", "O", "O", "O", "Si", "Si", "Si", "Si", "N", "N", "N", "N", "N", "N", "N", "N", "Si", "Si", "Si", "Si", "O", "O", "O", "O", "Si", "Si", "Si", "Si", "N", "N", "N", "N", "N", "N", "N", "N", "Si", "Si", "Si", "Si", "O", "O", "O", "O", "Si", "Si", "Si", "Si", "N", "N", "N", "N", "Re", "Re", "Re", "Re", "Re", "Re", "Re", "Re", "Re", "Re", "Re", "Re", "Re", "Re", "Re", "Re", "Re", "Re", "Re", "Re", "Re", "Re", "Re", "Re", "Re", "Re", "Re", "Re", "Re", "Re", "Re", "Re", "Re", "Re", "Re", "Re", "Re", "Re", "Re", "Re", "Re", "Re", "Re", "Re", "Re", "Re", "Re", "Re", "Re", "Re", "Re", "Re"], "positions_angstrom": [[2.544, -5.568, 5.5], [2.544, -10.413, 5.5], [6.322, -5.568, 5.5], [6.322, -10.413, 5.5], [2.965, -7.06, 5.893], [2.965, -2.215, 5.893], [5.901, -7.06, 5.892], [5.901, -11.905, 5.892], [4.433, -7.669, 5.568], [4.433, -2.824, 5.568], [8.867, -4.967, 6.425], [8.867, -9.812, 6.425], [1.602, -9.708, 6.689], [1.602, -4.863, 6.689], [7.265, -9.708, 6.689], [7.265, -4.863, 6.689], [2.018, -8.028, 6.904], [2.018, -3.183, 6.904], [6.849, -8.028, 6.904], [6.849, -12.873, 6.904], [6.95, -5.59, 8.267], [6.95, -10.435, 8.267], [1.917, -5.59, 8.267], [1.917, -10.435, 8.267], [7.304, -7.266, 8.415], [7.304, -12.11, 8.415], [1.562, -7.265, 8.415], [1.562, -2.42, 8.415], [0.0, -2.687, 8.77], [0.0, -7.532, 8.77], [4.431, -5.14, 9.222], [4.434, -9.894, 9.096], [6.001, -9.702, 9.49], [6.013, -4.865, 9.501], [2.867, -9.676, 9.498], [2.849, -4.838, 9.497], [6.395, -8.035, 9.677], [6.372, -12.881, 9.665], [2.474, -8.007, 9.671], [2.567, -3.147, 9.591], [2.398, -5.578, 11.0], [2.63, -10.405, 11.048], [6.427, -5.62, 11.008], [6.311, -10.5, 11.002], [2.81, -7.226, 11.18], [2.866, -2.407, 11.126], [5.991, -7.27, 11.174], [5.984, -12.187, 11.203], [4.403, -7.42, 11.444], [4.412, -2.802, 11.535], [8.995, -4.804, 11.315], [8.763, -9.904, 12.071], [1.541, -9.653, 12.209], [1.541, -4.796, 12.283], [7.127, -9.778, 12.326], [7.56, -4.863, 12.054], [2.003, -7.985, 12.507], [1.799, -3.115, 12.203], [6.776, -8.061, 12.506], [6.938, -12.9, 12.474], [5.109, -6.317, 14.456], [5.869, -8.933, 14.365], [8.683, -9.747, 14.437], [11.367, -10.437, 14.431], [6.594, -11.584, 14.234], [9.458, -12.381, 14.311], [11.991, -13.055, 14.334], [7.14, -14.117, 14.341], [9.885, -15.118, 14.484], [12.743, -15.625, 14.465], [7.776, -16.783, 14.228], [10.715, -17.49, 14.214], [4.5, -13.395, 14.43], [12.503, -11.566, 16.567], [4.326, -9.292, 16.573], [7.051, -10.041, 16.496], [9.77, -10.809, 16.518], [5.041, -11.898, 16.513], [7.727, -12.634, 16.48], [10.452, -13.411, 16.482], [5.656, -14.517, 16.539], [8.321, -15.232, 16.619], [11.185, -16.013, 16.574], [6.381, -7.438, 16.483], [9.095, -8.128, 16.403], [11.799, -18.598, 16.498], [5.212, -6.326, 18.78], [5.894, -8.935, 18.78], [8.623, -9.681, 18.78], [11.351, -10.426, 18.78], [6.577, -11.544, 18.78], [9.305, -12.29, 18.78], [12.033, -13.035, 18.78], [7.259, -14.153, 18.78], [9.987, -14.898, 18.78], [12.715, -15.644, 18.78], [7.941, -16.762, 18.78], [10.669, -17.507, 18.78], [4.53, -13.408, 18.78], [12.488, -11.544, 21.005], [4.303, -9.308, 21.005], [7.031, -10.054, 21.005], [9.76, -10.799, 21.005], [4.985, -11.917, 21.005], [7.713, -12.662, 21.005], [10.442, -13.408, 21.005], [5.667, -14.526, 21.005], [8.396, -15.271, 21.005], [11.124, -16.016, 21.005], [6.349, -7.445, 21.005], [9.078, -8.19, 21.005], [11.806, -18.625, 21.005]]}, "structure_relaxed_by_DFT": {"cell_angstrom": [[0.0, -9.69, 0.0], [8.867, -4.845, 0.0], [0.0, 0.0, 26.505]], "elements": ["N", "N", "N", "N", "Si", "Si", "Si", "Si", "O", "O", "O", "O", "Si", "Si", "Si", "Si", "N", "N", "N", "N", "N", "N", "N", "N", "Si", "Si", "Si", "Si", "O", "O", "O", "O", "Si", "Si", "Si", "Si", "N", "N", "N", "N", "N", "N", "N", "N", "Si", "Si", "Si", "Si", "O", "O", "O", "O", "Si", "Si", "Si", "Si", "N", "N", "N", "N", "Re", "Re", "Re", "Re", "Re", "Re", "Re", "Re", "Re", "Re", "Re", "Re", "Re", "Re", "Re", "Re", "Re", "Re", "Re", "Re", "Re", "Re", "Re", "Re", "Re", "Re", "Re", "Re", "Re", "Re", "Re", "Re", "Re", "Re", "Re", "Re", "Re", "Re", "Re", "Re", "Re", "Re", "Re", "Re", "Re", "Re", "Re", "Re", "Re", "Re", "Re", "Re"], "positions_angstrom": [[2.544, -5.568, 5.5], [2.544, -10.413, 5.5], [6.322, -5.568, 5.5], [6.322, -10.413, 5.5], [2.965, -7.06, 5.893], [2.965, -2.215, 5.893], [5.901, -7.06, 5.892], [5.901, -11.905, 5.892], [4.433, -7.669, 5.568], [4.433, -2.824, 5.568], [8.867, -4.967, 6.425], [8.867, -9.812, 6.425], [1.602, -9.708, 6.689], [1.602, -4.863, 6.689], [7.265, -9.708, 6.689], [7.265, -4.863, 6.689], [2.018, -8.028, 6.904], [2.018, -3.183, 6.904], [6.849, -8.028, 6.904], [6.849, -12.873, 6.904], [6.95, -5.59, 8.267], [6.95, -10.435, 8.267], [1.917, -5.59, 8.267], [1.917, -10.435, 8.267], [7.304, -7.266, 8.415], [7.304, -12.11, 8.415], [1.562, -7.265, 8.415], [1.562, -2.42, 8.415], [0.0, -2.687, 8.77], [0.0, -7.532, 8.77], [4.435, -5.148, 9.202], [4.433, -9.904, 9.076], [5.994, -9.705, 9.485], [6.011, -4.868, 9.498], [2.87, -9.68, 9.493], [2.858, -4.839, 9.489], [6.392, -8.038, 9.668], [6.365, -12.883, 9.658], [2.485, -8.009, 9.66], [2.573, -3.148, 9.583], [2.41, -5.579, 10.99], [2.635, -10.411, 11.045], [6.427, -5.62, 11.008], [6.286, -10.506, 10.999], [2.828, -7.226, 11.167], [2.877, -2.409, 11.113], [6.001, -7.271, 11.17], [5.98, -12.19, 11.198], [4.417, -7.427, 11.436], [4.412, -2.836, 11.54], [8.987, -4.767, 11.268], [8.756, -9.906, 11.998], [1.52, -9.643, 12.188], [1.508, -4.804, 12.245], [7.137, -9.784, 12.303], [7.567, -4.848, 12.043], [2.012, -7.983, 12.478], [1.796, -3.123, 12.187], [6.794, -8.079, 12.486], [6.93, -12.898, 12.484], [5.095, -6.288, 14.491], [5.866, -8.894, 14.393], [8.677, -9.696, 14.456], [11.367, -10.39, 14.428], [6.624, -11.559, 14.242], [9.443, -12.349, 14.32], [11.978, -13.02, 14.321], [7.147, -14.109, 14.374], [9.884, -15.112, 14.493], [12.744, -15.568, 14.466], [7.759, -16.77, 14.202], [10.699, -17.476, 14.176], [4.528, -13.353, 14.442], [12.501, -11.535, 16.541], [4.332, -9.26, 16.546], [7.053, -10.009, 16.48], [9.775, -10.741, 16.503], [5.045, -11.863, 16.488], [7.726, -12.6, 16.448], [10.449, -13.361, 16.47], [5.658, -14.473, 16.53], [8.338, -15.203, 16.59], [11.185, -15.98, 16.552], [6.383, -7.398, 16.468], [9.1, -8.078, 16.421], [11.818, -18.561, 16.476], [5.193, -6.31, 18.778], [5.875, -8.919, 18.778], [8.603, -9.664, 18.778], [11.331, -10.41, 18.778], [6.557, -11.528, 18.778], [9.285, -12.273, 18.778], [12.013, -13.019, 18.778], [7.239, -14.137, 18.778], [9.967, -14.882, 18.778], [12.695, -15.628, 18.778], [7.921, -16.746, 18.778], [10.649, -17.491, 18.778], [4.51, -13.391, 18.778], [12.468, -11.528, 21.003], [4.283, -9.292, 21.003], [7.012, -10.037, 21.003], [9.74, -10.782, 21.003], [4.965, -11.901, 21.003], [7.694, -12.646, 21.003], [10.422, -13.391, 21.003], [5.647, -14.509, 21.003], [8.376, -15.255, 21.003], [11.104, -16.0, 21.003], [6.329, -7.428, 21.003], [9.058, -8.174, 21.003], [11.786, -18.609, 21.003]]}, "run_times": ["search of a film's placings with PET-MAD (112 atoms): 129 s on 16 vCPUs (AMD EPYC).", "r²SCAN+rVV10 relaxation of a slab, 5 runs (52 to 112 atoms): 57 to 519 s each on 16 vCPUs (Intel Xeon).", "r²SCAN+rVV10 levels of a slab (112 atoms): 152 s on 16 vCPUs (Intel Xeon)."]}